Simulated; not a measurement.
{"formula": "SrSc2Se4", "space_group": "Cmcm", "property": "large polarons", "method": {"name": "r²SCAN+rVV10, by Fröhlich's model and Feynman's solution of it, from the band masses, the Born charges and the vibrations at Γ, with the response to a field in r²SCAN", "program": "dft", "known_error": "In our tests on six simple semiconductors and halides, the electrons' coupling lay within 20% of the value that follows from measurements in five (listed by Devreese, arXiv:cond-mat/0004497) and was half of it in CuCl (whose measured phonon we took from memory), and holes, edges of d or f bands and compounds of Pb, Bi or Po weren't tested."}, "notes": ["Spin–orbit coupling is left out. Where an edge is made of the levels of Se, other than s levels, it can change that carrier's mass severalfold, and the other values change with the mass.", "Masses are in electron masses, at the polar phonons' energy from each band edge, and α is the Fröhlich coupling. The model leaves out short-range forces, which can trap a carrier whatever its α.", "Here k is in the reciprocal vectors of the cell that is given."], "caution": "Some of these results are doubtful; see the notes after them.", "structure": {"cell": {"a": 3.958, "b": 12.882, "c": 13.45}, "sites": [["Sr", "4c", 0, 0.1108, 0.25], ["Sc", "8f", 0, 0.3652, 0.067], ["Se", "4a", 0, 0, 0], ["Se", "4c", 0, 0.4346, 0.25], ["Se", "8f", 0, 0.2689, 0.6115]], "relaxed_in": "r²SCAN+rVV10", "starting_structure": "a calculated one from the Alexandria database"}, "values": {"electron_frohlich_coupling": 1.56, "electron_polaron_binding_meV": 43, "electron_polaron_mass_m_e": 0.77, "hole_frohlich_coupling": 1.48, "hole_polaron_binding_meV": 43, "hole_polaron_mass_m_e": 0.76, "mean_longitudinal_polar_phonon_meV": 27}, "ground_state": {"method": "r²SCAN+rVV10", "program": "dft", "energy_above_hull_meV_per_atom": 29, "magnetic_order": "none"}, "notes_on_the_results": {"notes": ["ε∞ is 7.71 and ε₀ is 21.6, and 1/ε∞ − 1/ε₀, as a mean over directions, is 0.0829. The longitudinal polar modes that screen most lie between 12 and 38 meV. One mean stands for them only roughly.", "Electrons, at the zone-boundary point k = (0, 1, 0): the conductivity mass is 0.56, and α uses ⟨√m⟩² = 0.62. Summed over the polar modes, α is 1.56, and with a mean phonon of 27 meV the length √(ħ/2mω) is 15.2 Å. The polaron is bound by 42.6 meV, and its mass is 0.77. By direction and band, the masses run from about 0.31 to 1.2 or more, so one mass stands for them only roughly.", "Holes, at Γ: the conductivity mass is 0.52, and α uses ⟨√m⟩² = 0.62. Summed over the polar modes, α is 1.48, and with a mean phonon of 28 meV the length √(ħ/2mω) is 14.8 Å. The polaron is bound by 42.6 meV, and its mass is 0.76. With the band's anisotropy, the coupling is taken to add to the polaron's mass as α = 1.97 would in a round band. By direction and band, the masses run from about 0.23 to 1.4 or more, so one mass stands for them only roughly.", "With so narrow a calculated gap, ε∞ and a light band's mass can be far off, and the polarons' values with them.", "The remaining notes are on the crystal's structure and ground state.", "The crystal lies 29 meV per atom above another structure of this formula, one built by analogy with a form of SrLu₂Se₄, in space group Pnma.", "At its size, the gap in r²SCAN+rVV10 is typically 20 to 40% too narrow, by our tests, and can be under half the real one."]}, "run_times": {"this_property": ["r²SCAN+rVV10 finite-difference Γ-point phonons with their ground state, 2 runs (14 atoms): 2.0 min (80 k-points) and 3.9 min (324 k-points) on 16 vCPUs.", "r²SCAN DFPT permittivity and Born charges with their ground state (14 atoms, 80 k-points, further k-points of its own for the field's response): 70 s on 16 vCPUs (AMD EPYC).", "r²SCAN+rVV10 single point with band energies, 2 runs (14 atoms, 80 k-points, bands at 56 k-points): 19 to 22 s each on 16 vCPUs (Intel Xeon).", "Together these used 2.1 vCPU-hours."]}}